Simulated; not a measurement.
{"formula": "BaSrAs", "space_group": "P2_1/m", "property": "relaxed structure and formation energy", "method": {"name": "r²SCAN+rVV10", "program": "dft", "known_error": "On layered crystals in our tests, it missed measured formation enthalpies by 0.08 eV per atom and volumes by 1.9% on average. Its competing phases and elements may have used any of our builds. Put on one zero, their energies agreed within 0.13 meV per atom in nine of ten, but about one magnetic run in fifty ended in another state."}, "notes": ["A learned potential took the relaxation's first steps, and DFT finished it. No distortion of lower symmetry was looked for, except any that an order of spins or orbitals brings, so the crystal may be unstable against one.", "The hull is built from a list of measured and predicted phases of these elements, in the same method. Most of those were relaxed by a learned potential and then loosely by DFT, which in a few left the potential's cell as it was.", "The states at the Fermi level are averaged over about 0.1 eV.", "The formation energy is relative to bcc Ba, fcc Sr (ferromagnetic in r²SCAN+rVV10, unlike the real metal; the moments lower that metal by about 8 meV per Sr atom) and grey As.", "Our list of phases has no other structure of this formula, so none was compared."], "caution": "Some of these results are doubtful; see the notes after them.", "structure": {"cell": {"a": 7.79, "b": 4.634, "c": 8.043, "beta": 92.78}, "sites": [["Ba", "2e", 0.2225, 0.25, 0.097], ["Sr", "2e", 0.7951, 0.25, 0.4107], ["As", "2e", 0.0056, 0.25, 0.7461]], "relaxed_in": "r²SCAN+rVV10", "before_relaxation": {"source": "a calculated one from the Alexandria database", "space_group": "P2_1/m", "cell": {"a": 7.836, "b": 4.662, "c": 8.082, "beta": 91.7}, "sites": [["Ba", "2e", 0.2228, 0.25, 0.0947], ["Sr", "2e", 0.7935, 0.25, 0.415], ["As", "2e", 0.0064, 0.25, 0.7461]]}}, "values": {"formation_energy_eV_per_atom": -1.058, "energy_above_hull_meV_per_atom": 92, "cohesive_energy_eV_per_atom": 3.47, "band_gap_eV": 0.0, "states_at_fermi_level_per_eV_per_atom": 0.32, "unenhanced_sommerfeld_coefficient_mJ_per_K2_per_mol_of_atoms": 0.76, "density_g_per_cm3": 3.43, "volume_Å3_per_atom": 48.33, "magnetic_order": "ferromagnetic", "kind_of_order_is_decided_in_this_method": false, "net_moment_μB_per_formula_unit": 0.13, "dimensions_of_bonding": 2, "is_polar": false, "nearest_neighbours_Å": {"Sr–As": 3.09, "Ba–As": 3.21}, "neighbours": {"Ba": "3 As (2 at 3.21 and 1 at 3.22 Å) [BaAs₃, with angles of 92 and 94°]", "Sr": "3 As at 3.09 Å [SrAs₃, with angles of 96 and 97°]", "As": "3 Sr at 3.09 Å and 3 Ba (2 at 3.21 and 1 at 3.22 Å) [AsSr₃Ba₃ octahedron, angles 84 to 97°]"}, "lowest_mixture_of_other_formulas": [{"formula": "Sr5As3", "space_group": "P6_3/mcm", "share_of_atoms": 0.51, "formation_energy_eV_per_atom": -1.293, "structure_is_from": "the Materials Project"}, {"formula": "Ba5As3", "space_group": "P6_3/mcm", "share_of_atoms": 0.379, "formation_energy_eV_per_atom": -1.288, "structure_is_from": "the Materials Project"}, {"formula": "Ba13Sr2", "space_group": "P-1", "share_of_atoms": 0.111, "formation_energy_eV_per_atom": -0.021, "structure_is_from": "Alexandria"}], "energy_above_that_mixture_meV_per_atom": 92}, "notes_on_the_results": {"notes": ["In a separate calculation of its elastic constants at 0 K, a strain lowered the structure's energy, so it came out mechanically unstable. These values are for it undistorted.", "Through its 3 As, Ba shares edges with 2 Ba and 1 Sr, and corners with 2 Ba (Ba–As–Ba 92°) and 7 Sr. Through its 3 As, Sr shares edges with 1 Ba and 2 Sr, and corners with 7 Ba and 2 Sr (Sr–As–Sr 97°).", "The strongest bonds, judged by their lengths, form layers, and the shortest contact between those is Ba–Sr at 5.02 Å.", "The magnetic order is undecided, since no order with opposed spins was tried. DFT often gives a metal weak moments that the real one lacks, so this one's may not be real."]}, "run_times": {"relaxation_and_ground_state": ["The learned potential PET-MAD, first guess at the structure, which DFT may not use (6 atoms): 14 s on 4 vCPUs (AMD EPYC).", "r²SCAN+rVV10 single point, 2 runs (6 atoms): 15 s (120 k-points, light settings) and 16 s (36 k-points, spin-polarised) on 4 vCPUs (AMD EPYC).", "r²SCAN+rVV10 single point, 2 runs (6 atoms, 120 k-points, spin-polarised, light settings): 8 to 11 s each on 16 vCPUs (AMD EPYC).", "r²SCAN+rVV10 relaxation, 4 runs (6 atoms): from 15 s (128 k-points, 6 steps) to 42 s (144 k-points, spin-polarised, 7 steps) on 16 vCPUs (AMD EPYC), summing to 97 s.", "r²SCAN+rVV10 single point with band energies (6 atoms, 320 k-points, bands at 224 k-points, spin-polarised): 40 s on 16 vCPUs (AMD EPYC).", "Together these used 45 vCPU-minutes."]}}